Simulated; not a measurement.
{"formula": "Sr5(PO4)3F", "space_group": "P6_3/m", "property": "dielectric response", "method": {"name": "r²SCAN perturbation theory, at 0 K", "program": "dft", "known_error": "In our tests against measurements, in r²SCAN, electronic permittivities of main-group and closed-shell compounds were typically 4% too high (65 crystals), and static ones under 20 were 4% off (85, mostly measured at room temperature)."}, "notes": ["The indices and the reflectance, at normal incidence, hold well below the gap and above the vibrations, and the polarisability is by Clausius and Mossotti's relation. A single permittivity is a mean over directions, and the single index and the reflectance follow from the mean electronic permittivity. The principal indices are listed lowest first, and the birefringence is their spread.", "Tensors have x along a and y in the plane of a and b, and a Born tensor is that of the atom at its site's listed position, with a row for each direction of the field. An element's sites are numbered in the structure's order.", "The listed frequencies are harmonic, at Γ and transverse, with each degenerate set given once. Stability away from Γ wasn't calculated.", "The remaining notes are on the crystal's structure and ground state.", "The gap in r²SCAN is typically 20 to 30% too narrow, by our tests."], "structure": {"cell": {"a": 9.725, "c": 7.299}, "sites": [["Sr", "4f", "1/3", "2/3", -0.0003], ["Sr", "6h", 0.0143, 0.2545, 0.25], ["P", "6h", 0.4001, 0.3679, 0.25], ["O", "6h", 0.1494, 0.6688, 0.25], ["O", "6h", 0.5362, 0.1197, 0.25], ["O", "12i", 0.0845, 0.3448, 0.5789], ["F", "2a", 0, 0, 0.25]], "relaxed_in": "r²SCAN", "starting_structure": "a measured one from the Crystallography Open Database"}, "values": {"static_permittivity": 9.2, "electronic_permittivity": 2.69, "ionic_permittivity": 6.51, "refractive_index": 1.64, "principal_refractive_indices": [1.638, 1.642, 1.642], "birefringence": 0.004, "reflectance_below_the_gap": 0.059, "electronic_polarisability_Å3_per_formula_unit": 25.7, "static_permittivity_tensor": [[9.36, 0, 0], [0, 9.36, 0], [0, 0, 8.87]], "electronic_permittivity_tensor": [[2.7, 0, 0], [0, 2.7, 0], [0, 0, 2.68]], "born_charges_e": [{"site": "Sr1", "mean": 2.46, "tensor": [[2.4, -0.05, 0], [0.05, 2.4, 0], [0, 0, 2.59]]}, {"site": "Sr2", "mean": 2.51, "tensor": [[2.65, 0.07, 0], [0.05, 2.43, 0], [0, 0, 2.46]]}, {"site": "P", "mean": 3.24, "tensor": [[3.45, -0.21, 0], [-0.25, 3.16, 0], [0, 0, 3.12]]}, {"site": "O1", "mean": -1.8, "tensor": [[-2.51, -0.43, 0], [-0.47, -1.49, 0], [0, 0, -1.4]]}, {"site": "O2", "mean": -1.73, "tensor": [[-2.13, 0.36, 0], [0.38, -1.74, 0], [0, 0, -1.32]]}, {"site": "O3", "mean": -1.72, "tensor": [[-1.61, 0.09, 0.32], [0.11, -1.37, -0.26], [0.33, -0.26, -2.17]]}, {"site": "F", "mean": -1.29, "tensor": [[-1.57, 0.04, 0], [-0.04, -1.57, 0], [0, 0, -0.73]]}], "infrared_active_frequencies_cm-1": [65, 80, 121, 136, 151, 164, 195, 211, 237, 243, 313, 447, 451, 552, 560, 581, 943, 1014, 1017, 1070], "permittivity_that_each_adds": [0.69, 0.87, 0.06, 0.18, 0.31, 2.25, 0.07, 0.87, 0.33, 0.03, 0.22, 0.0, 0.0, 0.08, 0.05, 0.08, 0.01, 0.13, 0.24, 0.02], "other_optical_frequencies_cm-1": [57, 66, 71, 91, 95, 100, 111, 117, 120, 129, 134, 144, 144, 146, 147, 154, 171, 173, 174, 185, 192, 193, 193, 199, 199, 205, 219, 219, 231, 232, 232, 232, 237, 242, 306, 411, 415, 416, 434, 436, 459, 552, 564, 566, 572, 573, 586, 586, 590, 593, 943, 944, 945, 1022, 1024, 1031, 1033, 1034, 1035, 1050, 1051, 1102], "highest_polar_longitudinal_frequency_cm-1": 1106}, "measured": ["Measured: refractive index 1.63 (hexagonal, single crystal, average index)."], "ground_state": {"method": "r²SCAN", "program": "dft", "energy_above_hull_meV_per_atom": 0, "magnetic_order": "none"}, "notes_on_the_results": {"notes": ["Of the 6.51 that the ions add to the mean permittivity, 2.25 comes from the vibration at 164 cm⁻¹ (kinetic energy 51% Sr, 37% O and 11% P), 0.87 from that at 211 cm⁻¹ (43% O, 40% Sr and 17% P) and 0.87 from that at 80 cm⁻¹ (62% Sr and 27% O). The lowest vibration that adds 0.1 or more is at 65 cm⁻¹ (80% F and 16% O), and adds 0.69. The polar vibrations' mean frequency, weighted by what each adds and taken over inverse squares, is 121 cm⁻¹.", "The lowest optical vibration's kinetic energy is 57% Sr and 39% O, and the highest one's 56% O and 44% P.", "The structure's symmetry forbids piezoelectricity."]}, "run_times": {"this_property": ["r²SCAN DFPT Γ-point phonons, permittivity and Born charges with their ground state (42 atoms, 36 k-points, further k-points of its own for the field's response): 3.2 min on 16 vCPUs (AMD EPYC)."]}}